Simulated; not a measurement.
{"formula": "MnFeB2", "space_group": "Amm2", "property": "phonon-limited electrical resistivity", "method": {"name": "Harmonic phonons and their coupling to each spin's electrons by linear response in PBEsol, without spin–orbit coupling, and then the Boltzmann equation with the spins held in the ground state's order, whose result our own script scales to the converged plasma energies", "program": "dft", "known_error": "It leaves out magnons and disorder of the spins, and in our tests it gave 0.24 to 0.79 times the measured resistivities of seven magnets that are ordered at 300 K, and Fe's current a polarisation of 21%, against 77% measured in a film (arXiv:2412.20531)."}, "notes": ["The mesh of phonons stands for a supercell 11 Å wide.", "The resistivity that is given without an axis is the inverse of the conductivity's mean over directions, any mean free path is a mean too, and each plasma energy a root mean square.", "Magnons and disorder of the spins are left out. They add to the resistivity and mix the two spins' currents, the more so the nearer the ordering temperature is, which isn't calculated here.", "A magnet's phonons are interpolated plainly, with no correction from the mesh for the Fermi surface, which can put λ a fifth or more off.", "These numbers are for spins that are held in order, which can itself make directions differ. If the real crystal orders only below 300 K, or not at all, then at 300 K its current isn't polarised, and any disordered moments may scatter more than the phonons do.", "It's in PBEsol since we don't run r²SCAN's linear response on magnets.", "The remaining notes are on the crystal's structure and ground state.", "r²SCAN can give a metal moments that are too large, or that the real one lacks, and can choose the wrong order."], "caution": "Some of these results are doubtful; see the notes after them.", "values": {"resistivity_300K_microohm_cm": 22, "resistivity_by_axis_300K_microohm_cm": {"a": 15, "b": 28, "c": 28}, "current_weighted_mean_free_path_300K_nm": 7.3, "currents_spin_polarisation_towards_the_majority_percent": 24, "largest_size_of_that_polarisation_along_any_direction_percent": 37, "carriers_by_spin": {"majority": {"plasma_energy_eV": 2.6, "states_at_fermi_level_per_eV_per_atom": 0.16, "electron_phonon_coupling_lambda": 0.24, "transport_electron_phonon_coupling": 0.25}, "minority": {"plasma_energy_eV": 3.4, "states_at_fermi_level_per_eV_per_atom": 0.38, "electron_phonon_coupling_lambda": 0.69, "transport_electron_phonon_coupling": 0.74}}}, "structure": {"cell": {"a": 2.928, "b": 2.962, "c": 7.656}, "sites": [["Mn", "2a", 0, 0, 0], ["Fe", "2b", 0.5, 0, 0.295], ["B", "2a", 0, 0, 0.7144], ["B", "2b", 0.5, 0, 0.5823]], "relaxed_in": "r²SCAN", "starting_structure": "a calculated one, made by putting other elements into a structure from the Materials Project or the Crystallography Open Database and relaxing it with the learned potential PET-OMat"}, "ground_state": {"method": "r²SCAN", "program": "dft", "energy_above_hull_meV_per_atom": 0, "magnetic_order": "ferromagnetic"}, "notes_on_the_results": {"notes": ["The values aren't for the structure given, but for the one to which it relaxes again in PBEsol, where its volume is 4.6% smaller and its cell's proportions change by 3%. The moments within its atoms' spheres are 34% below the ground state's, and its net moment is 3.01 μB per formula unit, against the ground state's 4.42.", "The current is shared between the spins by Ziman's formula, as if only phonons scattered, and no collision flipped a spin. Its polarisation is then +24% in the mean over directions, and runs from +5% to +37% with the direction.", "Any mean free path isn't scaled to the converged plasma energies, and its convergence wasn't checked. With an eighth of the points on the mesh for the Fermi surface, the resistivity differs by up to 1%. For any spin that carries much of the current, the full mesh's density of states is within 3% of the converged one. The phonons' own mesh wasn't refined. At q = (0, 0.5, 0.5), q = (0.5, 0, 0) and q = (0.5, 0, 1) in the reciprocal axes of the cell that is given, where a distortion would double the primitive cell, the phonons are merely interpolated, so an instability there could be missed."]}, "run_times": {"this_property": ["PBEsol single point (4 atoms, 256 k-points, spin-polarised): 6 s on 4 vCPUs (AMD EPYC).", "PBEsol relaxation (4 atoms, 1,120 k-points, spin-polarised, 7 steps): 24 s on 4 vCPUs (AMD EPYC).", "PBEsol relaxation (4 atoms, 6,912 k-points, spin-polarised, 5 steps): 19 s on 16 vCPUs (AMD EPYC).", "PBEsol DFPT electron–phonon coupling with its ground state and Boltzmann resistivity (4 atoms, 972 k-points, 36-point q-mesh, 18,432-point fine k- and q-mesh, spin-polarised): 17 min on 60 vCPUs (Intel Xeon).", "Together these used 17 vCPU-hours."]}}